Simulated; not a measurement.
{"series": "N crossing amorphous Ta–N", "what_changes": "the share of N", "about": "These values are gathered from the members' own records, and the series may have further members that aren't given here. A pair of members is compared in the methods that have both. The methods disagree on it if two put it in opposite orders, each by more than any stated margin, and it's otherwise too close to tell if one is within that margin. Signs are counted likewise. A percentage is null where the mean size is within the margin. Agreement between methods doesn't show that they're right.", "quantities": [{"quantity": "the solution energy at a cell's lowest site, from the element's gas (or diamond, or α-boron), in eV", "methods_and_checks": ["Plane-wave PAW DFT in VASP 6.6.1, as means over periodic cells of 100 to 120 atoms that learned potentials quenched. The learned potential PET-MAD-S 1.6 mapped the guest's sites and hops. r²SCAN chose among them, and relaxed the lowest site and the highest saddle. PBEsol and RPBE are single points on those structures, scaled to their own volumes of the host, and may themselves prefer others. No value includes vibrations, and the search can miss a lower site or chain. Between the cells of one glass, the activation energy of diffusion has a standard deviation of about 15%. The solution energy's is 0.06 eV for H in alloys and 0.2 eV in nitrides and carbides (of a typical 0.4 eV), 0.2 to 0.3 eV for N, O and F (about 10%), 0.3 to 0.4 eV for B, C and Cl (35 to 50%), and 0.2, 0.45 and 0.7 eV for He, S and Ar (about 20%). Br's is 0.7 eV, as large as its typical value. A smaller difference between two hosts may be chance. This sort of case hasn't been checked against measurements. For H in metallic glasses, the same calculation mostly gave barriers that were too high, by 30 to 80%, and too low a D."], "members": [{"member": "amorphous Ta₄N", "note": "The chain is one on which the added N atom itself travels. Trading places with the host's own N wasn't searched, and may be easier. Its record lists doubts.", "r²SCAN": -2.84, "PBEsol": -2.94, "RPBE": -2.16}, {"member": "amorphous Ta₂N", "note": "The chain is one on which the added N atom itself travels. Trading places with the host's own N wasn't searched, and may be easier. Its record lists doubts.", "r²SCAN": -2.45, "PBEsol": -2.49, "RPBE": -1.76}, {"member": "amorphous TaN", "note": "The chain is one on which the added N atom itself travels. Trading places with the host's own N wasn't searched, and may be easier. Its record lists doubts.", "r²SCAN": -1.87, "PBEsol": -1.94, "RPBE": -1.23}, {"member": "amorphous Ta₄N₅", "note": "The chain is one on which the added N atom itself travels. Trading places with the host's own N wasn't searched, and may be easier. Its record lists doubts.", "r²SCAN": -1.82, "PBEsol": -1.88, "RPBE": -1.21}], "agreement": {"margin": 0.05, "all methods": {"on_each_member's_sign": {"agree": 4, "disagree": 0}, "on_each_pair's_order": {"agree": 5, "disagree": 0, "too_close_to_tell": 1}}, "PBEsol against r²SCAN": {"on_each_member's_sign": {"agree": 4, "disagree": 0}, "on_each_pair's_order": {"agree": 5, "disagree": 0, "too_close_to_tell": 1}, "mean_difference": -0.0675, "mean_absolute_difference_as_percent_of_the_mean_size": 3.0, "mean_absolute_difference_in_changes_between_members_as_percent_of_their_mean_size": 5.2}, "RPBE against r²SCAN": {"on_each_member's_sign": {"agree": 4, "disagree": 0}, "on_each_pair's_order": {"agree": 5, "disagree": 0, "too_close_to_tell": 1}, "mean_difference": 0.655, "mean_absolute_difference_as_percent_of_the_mean_size": 29.2, "mean_absolute_difference_in_changes_between_members_as_percent_of_their_mean_size": 7.7}}}, {"quantity": "the activation energy of permeation: the highest saddle on the lowest endless chain, from the element's gas (or diamond, or α-boron), in eV", "methods_and_checks": ["Plane-wave PAW DFT in VASP 6.6.1, as means over periodic cells of 100 to 120 atoms that learned potentials quenched. The learned potential PET-MAD-S 1.6 mapped the guest's sites and hops. r²SCAN chose among them, and relaxed the lowest site and the highest saddle. PBEsol and RPBE are single points on those structures, scaled to their own volumes of the host, and may themselves prefer others. No value includes vibrations, and the search can miss a lower site or chain. Between the cells of one glass, the activation energy of diffusion has a standard deviation of about 15%. The solution energy's is 0.06 eV for H in alloys and 0.2 eV in nitrides and carbides (of a typical 0.4 eV), 0.2 to 0.3 eV for N, O and F (about 10%), 0.3 to 0.4 eV for B, C and Cl (35 to 50%), and 0.2, 0.45 and 0.7 eV for He, S and Ar (about 20%). Br's is 0.7 eV, as large as its typical value. A smaller difference between two hosts may be chance. This sort of case hasn't been checked against measurements. For H in metallic glasses, the same calculation mostly gave barriers that were too high, by 30 to 80%, and too low a D."], "members": [{"member": "amorphous Ta₄N", "note": "The chain is one on which the added N atom itself travels. Trading places with the host's own N wasn't searched, and may be easier. Its record lists doubts.", "r²SCAN": -0.67, "PBEsol": -0.78, "RPBE": -0.17}, {"member": "amorphous Ta₂N", "note": "The chain is one on which the added N atom itself travels. Trading places with the host's own N wasn't searched, and may be easier. Its record lists doubts.", "r²SCAN": -0.29, "PBEsol": -0.38, "RPBE": 0.12}, {"member": "amorphous TaN", "note": "The chain is one on which the added N atom itself travels. Trading places with the host's own N wasn't searched, and may be easier. Its record lists doubts.", "r²SCAN": 1.25, "PBEsol": 1.3, "RPBE": 1.63}, {"member": "amorphous Ta₄N₅", "note": "The chain is one on which the added N atom itself travels. Trading places with the host's own N wasn't searched, and may be easier. Its record lists doubts.", "r²SCAN": 1.99, "PBEsol": 1.69, "RPBE": 2.24}], "agreement": {"margin": 0.05, "all methods": {"on_each_member's_sign": {"agree": 3, "disagree": 1}, "on_each_pair's_order": {"agree": 6, "disagree": 0}}, "PBEsol against r²SCAN": {"on_each_member's_sign": {"agree": 4, "disagree": 0}, "on_each_pair's_order": {"agree": 6, "disagree": 0}, "mean_difference": -0.113, "mean_absolute_difference_as_percent_of_the_mean_size": 13.1, "mean_absolute_difference_in_changes_between_members_as_percent_of_their_mean_size": 11.2}, "RPBE against r²SCAN": {"on_each_member's_sign": {"agree": 3, "disagree": 1}, "on_each_pair's_order": {"agree": 6, "disagree": 0}, "mean_difference": 0.385, "mean_absolute_difference_as_percent_of_the_mean_size": 36.7, "mean_absolute_difference_in_changes_between_members_as_percent_of_their_mean_size": 8.2}}}, {"quantity": "the activation energy of diffusion: the highest saddle on the lowest endless chain, over the lowest site, in eV", "methods_and_checks": ["Plane-wave PAW DFT in VASP 6.6.1, as means over periodic cells of 100 to 120 atoms that learned potentials quenched. The learned potential PET-MAD-S 1.6 mapped the guest's sites and hops. r²SCAN chose among them, and relaxed the lowest site and the highest saddle. PBEsol and RPBE are single points on those structures, scaled to their own volumes of the host, and may themselves prefer others. No value includes vibrations, and the search can miss a lower site or chain. Between the cells of one glass, the activation energy of diffusion has a standard deviation of about 15%. The solution energy's is 0.06 eV for H in alloys and 0.2 eV in nitrides and carbides (of a typical 0.4 eV), 0.2 to 0.3 eV for N, O and F (about 10%), 0.3 to 0.4 eV for B, C and Cl (35 to 50%), and 0.2, 0.45 and 0.7 eV for He, S and Ar (about 20%). Br's is 0.7 eV, as large as its typical value. A smaller difference between two hosts may be chance. This sort of case hasn't been checked against measurements. For H in metallic glasses, the same calculation mostly gave barriers that were too high, by 30 to 80%, and too low a D."], "members": [{"member": "amorphous Ta₄N", "note": "The chain is one on which the added N atom itself travels. Trading places with the host's own N wasn't searched, and may be easier. Its record lists doubts.", "r²SCAN": 2.17, "PBEsol": 2.17, "RPBE": 1.99}, {"member": "amorphous Ta₂N", "note": "The chain is one on which the added N atom itself travels. Trading places with the host's own N wasn't searched, and may be easier. Its record lists doubts.", "r²SCAN": 2.16, "PBEsol": 2.11, "RPBE": 1.88}, {"member": "amorphous TaN", "note": "The chain is one on which the added N atom itself travels. Trading places with the host's own N wasn't searched, and may be easier. Its record lists doubts.", "r²SCAN": 3.12, "PBEsol": 3.24, "RPBE": 2.86}, {"member": "amorphous Ta₄N₅", "note": "The chain is one on which the added N atom itself travels. Trading places with the host's own N wasn't searched, and may be easier. Its record lists doubts.", "r²SCAN": 3.82, "PBEsol": 3.58, "RPBE": 3.45}], "agreement": {"margin": 0.05, "all methods": {"on_each_member's_sign": {"agree": 4, "disagree": 0}, "on_each_pair's_order": {"agree": 5, "disagree": 0, "too_close_to_tell": 1}}, "PBEsol against r²SCAN": {"on_each_member's_sign": {"agree": 4, "disagree": 0}, "on_each_pair's_order": {"agree": 5, "disagree": 0, "too_close_to_tell": 1}, "mean_difference": -0.0425, "mean_absolute_difference_as_percent_of_the_mean_size": 3.6, "mean_absolute_difference_in_changes_between_members_as_percent_of_their_mean_size": 19.1}, "RPBE against r²SCAN": {"on_each_member's_sign": {"agree": 4, "disagree": 0}, "on_each_pair's_order": {"agree": 5, "disagree": 0, "too_close_to_tell": 1}, "mean_difference": -0.273, "mean_absolute_difference_as_percent_of_the_mean_size": 9.7, "mean_absolute_difference_in_changes_between_members_as_percent_of_their_mean_size": 9.9}}}]}